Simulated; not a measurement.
{"formula": "RuAs3", "space_group": "P-1", "property": "spin–orbit splittings at the band edges", "method": {"name": "r²SCAN with spin–orbit coupling", "program": "dft", "known_error": "In our tests on 11 semiconductors with no atom heavier than tellurium, r²SCAN's split-off energies were typically 5% under the measured ones (in Carrier and Wei, arXiv:cond-mat/0403409), while its gaps are usually too narrow, and its spin splittings have had only one test against measurement (Sakano et al., arXiv:1205.3005)."}, "notes": ["The bands, and so the gap, were made self-consistent with spin–orbit coupling, with no atom moved.", "The crystal has an inversion, which with time reversal keeps every level twofold, so no band's spins are split.", "Coordinates of k are in the reciprocal axes of the conventional cell."], "structure": {"cell": {"a": 6.222, "b": 6.33, "c": 8.641, "alpha": 111.36, "beta": 97.19, "gamma": 106.86}, "sites": [["Ru", "2i", 0.2214, 0.088, 0.4585], ["Ru", "2i", 0.2784, 0.8077, 0.8712], ["As", "2i", 0.1463, 0.3673, 0.154], ["As", "2i", 0.175, 0.0609, 0.7266], ["As", "2i", 0.1888, 0.5029, 0.5658], ["As", "2i", 0.3029, 0.4811, 0.9427], ["As", "2i", 0.3312, 0.0847, 0.1795], ["As", "2i", 0.3526, 0.739, 0.4153]], "relaxed_in": "r²SCAN", "starting_structure": "a guess, made by putting other elements into another crystal's structure, and relaxing or resizing it with learned potentials"}, "values": {"r²SCAN_gap_without_the_coupling_eV": 0.73, "r²SCAN_gap_with_the_coupling_eV": 0.72, "valence_top_at": "Γ", "conduction_bottom_at": "near k = (0.34, −0.56, 0.32)", "valence_spin_splitting_meV": 0, "valence_spin_splitting_coefficient_α_eV_Å": 0, "conduction_spin_splitting_meV": 0, "conduction_spin_splitting_coefficient_α_eV_Å": 0}, "ground_state": {"method": "r²SCAN", "program": "dft", "energy_above_hull_meV_per_atom": 27, "magnetic_order": "none"}, "notes_on_the_results": {"notes": ["Without the coupling, neither edge is a threefold level that lies clear of the other bands, so no split-off energy is given.", "The remaining notes are on the crystal's structure and ground state.", "At its size, the gap in r²SCAN is typically 20 to 40% too narrow, by our tests, and can be under half the real one."]}, "run_times": {"this_property": ["r²SCAN+SOC single point with band energies (16 atoms, 60 k-points, with a search for the band edges over many further k-points): 52 s on 16 vCPUs (AMD EPYC)."]}}